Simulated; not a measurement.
{"formula": "Mn2Pd3Sb", "space_group": "P-3m1", "property": "electric field gradients and quadrupole couplings", "method": {"name": "r²SCAN", "program": "dft", "known_error": "In our tests on 74 crystals, none a known magnet or with a U, 83 quadrupole couplings lay typically 10% from the measured ones, but small ones can be far off, and in four salts with nearly degenerate d orbitals Fe's Mössbauer splittings were mostly 1.6 to 3 times too large."}, "notes": ["Spin–orbit coupling is left out, which can move the gradients at and beside Sb. In our tests it moved some heavy elements' by next to nothing, and Bi's in Bi₂Se₃ by over half.", "The gradients are those of the magnetic state, whose order, uneven filling of the orbitals or slight distortion can give a site a gradient or an asymmetry that the structure's symmetry forbids.", "The remaining notes are on the crystal's structure and ground state.", "r²SCAN can give a metal moments that are too large, or that the real one lacks, and can choose the wrong order.", "r²SCAN's large moments on Mn made several metals' volumes over 5% too large in our tests."], "caution": "Some of these results are doubtful; see the notes after them.", "values": {"sites": null}, "structure": {"cell": {"a": 4.487, "c": 11.093}, "sites": [["Mn", "1a", 0, 0, 0], ["Mn", "1b", 0, 0, 0.5], ["Mn", "2d", "1/3", "2/3", 0.1576], ["Pd", "2c", 0, 0, 0.2446], ["Pd", "2d", "1/3", "2/3", 0.4184], ["Pd", "2d", "1/3", "2/3", 0.9196], ["Sb", "2d", "1/3", "2/3", 0.6713]], "relaxed_in": "r²SCAN", "starting_structure": "a calculated one from the Alexandria database"}, "ground_state": {"method": "r²SCAN", "program": "dft", "energy_above_hull_meV_per_atom": 48, "magnetic_order": "ferrimagnetic"}, "notes_on_the_results": {"notes": ["The gradients are for atoms at rest. Vzz is the tensor's principal value of largest size, in 10²¹ V/m², and η its asymmetry. C_Q is the size of eQVzz/h, for ¹²¹Sb, which has spin 5/2 and Q = −543 mb (Stone, IAEA, INDC(NDS)-0833, 2021). A site's number counts its element's sites in the structure's order. None is given as a value, since a gradient at Sb didn't settle.", "The gradient at Sb didn't settle, since its Vzz of about +0.26 changes by 0.07 on a coarser mesh of k-points.", "Vzz at other sites: Mn1 +0.04, Mn2 +1.29, Mn3 +0.13, Pd1 +0.58, Pd2 −0.30, Pd3 −0.01. Vzz at Pd3 is unsure, since it changes much with the k-points.", "At another element's site that isn't called unsure, a coarser mesh of k-points may change the gradient by up to a quarter, or by 0.04 × 10²¹ V/m² where it is small."]}, "run_times": {"this_property": ["r²SCAN single point with electric field gradients, 2 runs (12 atoms, spin-polarised): 72 s (605 k-points) and 89 s (1,125 k-points) on 16 vCPUs (Intel Xeon)."]}}